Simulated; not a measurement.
{"formula": "LiCl", "space_group": "Fm-3m", "property": "the optical frequencies, with the atoms that move in each", "method": {"name": "lattice dynamics at Γ, starting from the crystal as relaxed in r²SCAN+D3", "program": "our DFT code", "run_in": "r²SCAN+D3", "as_run": ["Our DFT code calculated the vibrations at Γ by perturbation theory in r²SCAN+D3, for the relaxed crystal."], "in_general": "The harmonic frequencies at the zone centre of the primitive cell are calculated in the ground state's own method and magnetic order, for a metal or an insulator. They leave out the longitudinal shift, anharmonicity and the rest of the zone, so they can't show that a crystal is stable. Against 15 or more crystals' measurements, r²SCAN's and HSE06's highest frequency was typically 2 or 3% off, more if soft. Our DFT code gives the force constants, or VASP the forces on displaced atoms, from which our own scripts take them. The scripts impose the crystal's symmetry and the acoustic sum rule, and find the modes."}, "notes": ["Our DFT code calculated the vibrations at Γ by perturbation theory in r²SCAN+D3, for the relaxed crystal."], "structure": {"cell": {"a": 5.061}, "sites": [["Li", "4a", 0, 0, 0], ["Cl", "4b", 0.5, 0.5, 0.5]], "relaxed_in": "r²SCAN+D3", "starting_structure": "a measured one from the Crystallography Open Database"}, "values": {"lowest_optical_vibration_at_Γ_in_cm⁻¹": 213, "highest_vibration_at_Γ_without_the_longitudinal_shift_in_cm⁻¹": 213}, "notes_on_the_results": {"notes": ["Optical vibrations at Γ in cm⁻¹: 213 (×3). Its kinetic energy is 84% Li and 16% Cl. In a polar crystal these are the transverse frequencies.", "Each element's frequency in cm⁻¹, if one of its atoms moved in every primitive cell, all in step, with the other atoms held, as a root mean square over sites and directions: Li 194 and Cl 86. That leaves out the forces between an atom and its own copies, the nearest 3.6 Å away, so an atom that moved alone could be far faster. The root mean square of all the frequencies at Γ, with the three acoustic ones as zero, is 150 cm⁻¹."]}, "run_times": {"this_calculation": ["Our DFT code, r²SCAN+D3 DFPT Γ-point phonons with their ground state (2 atoms, 7×7×7 k-mesh): 7 s on 4 vCPUs (Intel Xeon)."]}}